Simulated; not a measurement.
{"formula": "EuSeO4", "space_group": "Cmcm", "property": "orbital make-up of the electronic states", "method": {"name": "r²SCAN, with Löwdin's projections of the states", "program": "our DFT code", "known_error": "In our tests on 61 crystals, our DFT code and VASP agreed within 0.05 eV on a centre and 1 point on a share nine times in ten, but another choice of orbitals often changes a share by 10 to 60% of itself, and typically moves a centre by 0.1 eV, or by 0.3 for an early metal's d and 0.7 for a metal's p."}, "notes": ["Our DFT code projects the states on free atoms' orbitals, made orthogonal by Löwdin's method, and our own script averages over energy, so counts and shares are approximate.", "A shell's centre is the mean energy of the middle 80% of its filled states, over all its element's atoms, and its marks are the means around their 10% and 90% points. Its count includes its share of the bonds, so a formally empty shell has one too.", "What a shell has below the lowest energy that is counted, as in the 2s bands of N, O and F, is left out, so its count can be short.", "Energies are from the Fermi level, and states are counted down to −12 eV. A shell may have gaps between its marks, so its centre is a mean and needn't be a level. Weight in a distant band can pull a mark far out, and the centre too.", "Densities of states are of both spins, and are converged to about 5%, except beside narrow peaks and in dips. Those at the Fermi level are averaged over about 0.1 eV, so beside a steep edge they take in its tail.", "The rest of the states lies in shells that aren't named, such as most elements' outer s, or in no orbital, as between the atoms. Most metals' empty p shells aren't projected on, so their neighbours' counts and shares take in part of that weight.", "The d shell of Eu is wide enough to take in part of the neighbours' states, so its weight in the filled states and at the Fermi level can be too high.", "These states are calculated without spin–orbit coupling, which would split Eu 4f and Se 4p.", "The remaining notes are on the crystal's structure and ground state.", "r²SCAN can make the volume of a compound of divalent Eu 5% too small.", "r²SCAN can choose the wrong magnetic order in a metal."], "caution": "The crystal's structure or ground state is in some doubt; see the notes after the results.", "values": {"filled_shells": {"Eu 5d": {"electrons_per_atom": 0.7, "centre_eV": -7.07, "lower_mark_eV": -9.9, "upper_mark_eV": -5.3}, "Eu 4f": {"electrons_per_atom": 6.9, "centre_eV": -0.14, "lower_mark_eV": -0.2, "upper_mark_eV": 0.0}, "Se 4p": {"electrons_per_atom": 1.4, "centre_eV": -9.64, "lower_mark_eV": -10.0, "upper_mark_eV": -8.7}, "O 2p": {"electrons_per_atom": 4.7, "centre_eV": -6.42, "lower_mark_eV": -9.7, "upper_mark_eV": -5.0}}, "states_at_the_fermi_level_per_eV_per_atom": null, "mean_states_per_eV_per_atom_in_ranges_from_the_fermi_level": {"−1.5 to 0 eV": 0.78, "−0.3 to 0 eV": 3.89, "0 to 0.3 eV": 0.046, "0 to 1.5 eV": 0.22}, "shares_at_the_fermi_level_percent": {"Eu 4f": 97, "O 2p": 1, "the rest": 1}, "states_at_the_fermi_level_per_eV_per_atom_of_its_element": null}, "structure": {"cell": {"a": 5.695, "b": 8.231, "c": 8.318}, "sites": [["Eu", "4a", 0, 0, 0], ["Se", "4c", 0, 0.3943, 0.25], ["O", "8f", 0, 0.2917, 0.0799], ["O", "8g", 0.2429, 0.5065, 0.25]], "relaxed_in": "r²SCAN", "starting_structure": "a calculated one from the Materials Project"}, "ground_state": {"method": "r²SCAN", "program": "our DFT code", "energy_above_hull_meV_per_atom": 119, "magnetic_order": "ferromagnetic", "kind_of_order_is_decided_in_this_method": false}, "notes_on_the_results": {"notes": ["No value is given for the states at the Fermi level, since the states vary too steeply with energy there for an average to describe them.", "Within 1.5 eV of the Fermi level the density of states, per eV and atom and averaged over about 0.1 eV, is highest (4.94) at −0.15 eV. It stays above half of that from −0.23 to −0.03 eV. Unaveraged, it is under 0.002, as in a gap or a very light band, from about −4.63 to −0.33 eV.", "The remaining notes are on the crystal's structure and ground state.", "Another structure of this formula, one built by analogy with a form of CaSeO₄, in space group I4_1/a, lies 63 meV per atom below the crystal.", "Going by its formulas, the lowest mixture of competing phases holds more trivalent Eu than the crystal does. r²SCAN binds that ion too weakly, and so puts the crystal too low against that mixture.", "The magnetic order is undecided, since the lowest states are too close to rank with confidence.", "r²SCAN puts europium's filled 4f states too high, which often closes a gap, and then makes its magnetic order unreliable. In that functional the crystal's electrons nearly fill whole bands, so the real one may well be a semiconductor."]}, "run_times": {"this_property": ["Our DFT code, r²SCAN single point with density of states (12 atoms, 320 k-points, 1,568-point k-mesh for the density of states, spin-polarised): 1.8 min on 16 vCPUs (Intel Xeon)."]}}